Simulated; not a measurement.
{"formula": "C22H27Cl2NSn", "space_group": "C2", "property": "orbital make-up of the electronic states", "method": {"name": "r²SCAN+rVV10, with Löwdin's projections of the states", "program": "our DFT code", "known_error": "In our tests on 61 crystals, our DFT code and VASP agreed within 0.05 eV on a centre and 1 point on a share nine times in ten, but another choice of orbitals often changes a share by 10 to 60% of itself, and typically moves a centre by 0.1 eV, or by 0.3 for an early metal's d and 0.7 for a metal's p."}, "notes": ["Our DFT code projects the states on free atoms' orbitals, made orthogonal by Löwdin's method, and our own script averages over energy, so counts and shares are approximate.", "A shell's centre is the mean energy of the middle 80% of its filled states, over all its element's atoms, and its marks are the means around their 10% and 90% points. Its count includes its share of the bonds, so a formally empty shell has one too.", "What a shell has below the lowest energy that is counted, as in the 2s bands of N, O and F, is left out, so its count can be short.", "Energies are from the valence-band top, and states are counted down to −12 eV, or −17 for Sn 5s. A shell may have gaps between its marks, so its centre is a mean and needn't be a level. Weight in a distant band can pull a mark far out, and the centre too.", "The shares of the highest filled and the lowest empty state are means over any states that are degenerate with them. Those within 0.3 eV can differ, since a flatter band nearby can outweigh that state.", "The rest of the states lies in shells that aren't named, such as most elements' outer s, or in no orbital, as between the atoms.", "These states are calculated without spin–orbit coupling, which would split Sn 5p.", "The remaining notes are on the crystal's structure and ground state.", "In a crystal of molecules, the gap in r²SCAN+rVV10 was typically 35 to 45% narrower than by G₀W₀ in our tests."], "values": {"filled_shells": {"N 2p": {"electrons_per_atom": 2.3, "centre_eV": -5.97, "lower_mark_eV": -7.3, "upper_mark_eV": -3.8}, "H 1s": {"electrons_per_atom": 0.7, "centre_eV": -5.05, "lower_mark_eV": -8.8, "upper_mark_eV": -2.5}, "Sn 5s": {"electrons_per_atom": 1.1, "centre_eV": -6.28, "lower_mark_eV": -11.8, "upper_mark_eV": -2.8}, "Sn 5p": {"electrons_per_atom": 1.5, "centre_eV": -1.99, "lower_mark_eV": -5.6, "upper_mark_eV": -0.7}, "C 2p": {"electrons_per_atom": 3.0, "centre_eV": -3.92, "lower_mark_eV": -8.3, "upper_mark_eV": -0.4}, "Cl 3p": {"electrons_per_atom": 5.6, "centre_eV": -0.85, "lower_mark_eV": -2.4, "upper_mark_eV": -0.2}}, "shares_within_0.3_eV_of_the_valence_band_top_percent": {"C 2p": 76, "Cl 3p": 20, "H 1s": 1, "Sn 5p": 1, "the rest": 2}, "shares_within_0.3_eV_of_the_conduction_band_bottom_percent": {"C 2p": 84, "Sn 5p": 4, "H 1s": 1, "Cl 3p": 1, "the rest": 10}, "shares_of_the_highest_filled_state_percent": {"C 2p": 74, "Cl 3p": 21, "Sn 5p": 1, "H 1s": 1, "the rest": 2}, "shares_of_the_lowest_empty_state_percent": {"C 2p": 81, "Sn 5p": 6, "Cl 3p": 3, "H 1s": 1, "the rest": 9}}, "structure": {"cell": {"a": 14.344, "b": 9.62, "c": 10.13, "beta": 131.44}, "sites": [["N", "2a", 0, 0.0129, 0], ["H", "2b", 0, 0.0587, 0.5], ["H", "4c", 0.0016, 0.1659, 0.1509], ["H", "4c", 0.0408, 0.8597, 0.8961], ["H", "4c", 0.0403, 0.4673, 0.8536], ["H", "4c", 0.1164, 0.0324, 0.2747], ["H", "4c", 0.1349, 0.1658, 0.1708], ["H", "4c", 0.1391, 0.8585, 0.1308], ["H", "4c", 0.1594, 0.4437, 0.5215], ["H", "4c", 0.1307, 0.5474, 0.1514], ["H", "4c", 0.164, 0.1892, 0.5319], ["H", "4c", 0.1418, 0.2757, 0.8255], ["H", "4c", 0.1574, 0.9909, 0.0257], ["H", "4c", 0.1682, 0.6662, 0.9095], ["H", "4c", 0.1842, 0.9325, 0.5845], ["Sn", "2b", 0, 0.6874, 0.5], ["C", "2b", 0, 0.1714, 0.5], ["C", "2b", 0, 0.463, 0.5], ["C", "4c", 0.0683, 0.1013, 0.1612], ["C", "4c", 0.0901, 0.3887, 0.5143], ["C", "4c", 0.0912, 0.2439, 0.5166], ["C", "4c", 0.0913, 0.9236, 0.0141], ["C", "4c", 0.1236, 0.4186, 0.9706], ["C", "4c", 0.1613, 0.7923, 0.7273], ["C", "4c", 0.1741, 0.4636, 0.137], ["C", "4c", 0.1804, 0.3109, 0.9549], ["C", "4c", 0.2124, 0.7486, 0.8949], ["C", "4c", 0.2198, 0.8997, 0.7131], ["Cl", "4c", 0.1039, 0.6958, 0.3644]], "relaxed_in": "r²SCAN+rVV10", "starting_structure": "a measured one from the Crystallography Open Database"}, "ground_state": {"method": "r²SCAN+rVV10", "program": "our DFT code", "energy_above_hull_meV_per_atom": 161, "magnetic_order": "none"}, "notes_on_the_results": {"notes": ["The remaining notes are on the crystal's structure and ground state.", "Its volume ends 6% smaller than in the measured structure from which it began. The calculation leaves out thermal and zero-point expansion."]}, "run_times": {"this_property": ["Our DFT code, r²SCAN+rVV10 single point with density of states (53 atoms, 4×4×4 k-mesh, 8×8×8 k-mesh for the density of states): 3.1 min on 16 vCPUs (AMD EPYC)."]}}